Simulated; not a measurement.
{"property": "XPS core-level shifts at a defect", "host": "hexagonal La₂O₃", "formula": "La2O3", "space_group": "P-3m1", "defect": "Si on a site of La", "symbol": "Si_La(+1)", "charge": 1, "series": ["Core-level shifts of the host's atoms around a guest on a site of La in hexagonal La₂O₃"], "method": "Every value is calculated by DFT, and not measured, in the plane-wave PAW program VASP 6.6.1. The cell has 120 sites, on a lattice from r²SCAN in our DFT code, with one mean-value k-point, a cutoff of 410 eV and the PAW files La, O and Si_GW. The start is the lowest state of this charge in an earlier search of many sites, shapes and spins, in r²SCAN and HSE06. Its relaxation is in the meta-GGA r²SCAN, as a closed shell. That state's bonds, charges and core levels are used to choose at most three atoms, within 5.5 Å of the defect. On that structure, r²SCAN, the screened hybrid HSE06 and the GGA PBEsol give each one's binding energy as the difference of two total energies (ΔSCF), without and with a whole core hole. Its electron leaves the cell, the valence electrons relax, and the atoms and the other core electrons are held. The hole has no spin, and there is no spin–orbit coupling. Such an energy holds a constant of the PAW file, so only its shift is given, from a reference in the same supercell. Our own code aligns each cell with the perfect one by its far atoms' core levels, and takes out the potential of a charged defect's images, as Kumagai and Oba's point charges (Phys. Rev. B 89, 195205) in the crystal's calculated static permittivity. Bader charges are from critic2, with the smooth valence density summed in the whole density's basins, so they can differ from all-electron ones. The warm-ups start from neutral atoms' density, which in a charged cell draws a harmless warning from VASP's mixer (BRMIX).", "definitions": "A positive shift is to a higher binding energy. It's that between two peaks of one sample, with one Fermi level, in the limit of few defects. A defect that moves the Fermi level also moves all the peaks together, which isn't counted. A charged defect's own potential is counted, with no screening by free carriers or by a nearby defect of the other sign. The initial-state part is from the Kohn–Sham core level in the ground state, and the screening part is the rest, which is negative where the electrons screen the hole better than at the reference. The final state is the one that an SCF with a closed shell reached, and there are no satellites, widths or intensities. Few atoms lie beside a dilute defect, so a shift doesn't show that its peak could be seen. A small v is a vacancy.", "lab_check": "This method missed its lab check, whose mark was a mean miss of 25%. On 36 shifts of a host's atom with one or two known bonds changed, r²SCAN's mean miss was 0.63 eV, or 56% of the measured shifts' mean size (59% in HSE06 and 52% in PBEsol). Of the 34 that were measured at 0.3 eV or more, it gave 33 the right sign and 1 almost no shift, but it gave the smaller shift of Si–H in silicon the wrong sign. All are lines of O, C, Si, Ge or As, so no metal's line was checked, and none was measured at a lone defect in a bulk crystal. They are of the same bond at a surface, at an interface or in a film, where its strain, screening and charge differ. Our shift was too large in 13 of the 14 where our defect was charged (mostly O–H), and too small in 15 of the 22 where it was neutral. On 6 shifts between two forms of a guest, mostly in heavily doped or implanted samples, r²SCAN's mean miss was 2.55 eV (89%), with every sign right. Most of that miss is from two shifts in SiO₂ between forms of opposite charge, which it made about 2.5 times too large.", "known_error": "In our tests in r²SCAN, a cell about twice as large moved 35 shifts at 16 charged defects by a mean 0.02 eV (1.5% of their mean size) and at most 0.08, and 12 shifts at 6 neutral ones by a mean 0.04 eV (6%) and at most 0.15, at a deep defect in silicon. A cutoff of 600 eV with harder PAW files for the light elements moved 20 shifts by a mean 0.01 eV (0.7%). Like atoms' core levels in the perfect cells differ by up to 0.04 eV, and mostly by under 0.01, so a shift of under 0.1 eV means little. Searching 61 defects again, with three times the random moves, found a lower state at 7 of their 183 stable charges (4%).", "notes": ["Si's own line isn't given, as this defect is the reference for Si's other forms in this crystal."], "lines": [{"line": "O 1s", "atom": "O2", "which": "the O whose bonds the defect changes most, or one of several such, which is on or near a site of its own, 1.6 Å from the nearest part of the defect", "neighbours_in_r²SCAN": "1 Si at 1.65 Å and 3 La at 2.66 to 2.81 Å", "Bader_charge_in_r²SCAN_e": -1.56, "against": "the line of O on the same kind of site in the perfect crystal", "shift_eV": {"r²SCAN": 1.19, "HSE06": 1.2, "PBEsol": 1.05}, "shift_from_the_mean_line_of_all_its_sites_eV": {"r²SCAN": 1.32, "HSE06": 1.33, "PBEsol": 1.17}, "agreement_between_methods": "The three methods agree on the sign. They span 0.15 eV, or 13% of their mean size.", "parts_in_r²SCAN_eV": {"initial_state": 0.59, "screening": 0.6}, "alignment_and_images_included_in_r²SCAN_eV": -0.04, "reference_sites_in_r²SCAN": [{"share": 0.33, "neighbours": "6 La at 2.73 Å", "Bader_charge_e": -1.44, "shift_from_the_mean_eV": -0.26}, {"is_this_atom's": true, "share": 0.67, "neighbours": "4 La at 2.37 to 2.45 Å", "Bader_charge_e": -1.36, "shift_from_the_mean_eV": 0.13}]}, {"line": "O 1s", "atom": "O5", "which": "of the O at and around the defect, the one with the largest initial-state shift, which is on or near a site of its own, 1.7 Å from the nearest part of the defect", "neighbours_in_r²SCAN": "1 Si at 1.68 Å and 3 La at 2.41 to 2.42 Å", "Bader_charge_in_r²SCAN_e": -1.53, "against": "the line of O on the same kind of site in the perfect crystal", "shift_eV": {"r²SCAN": 1.45, "HSE06": 1.5, "PBEsol": 1.34}, "shift_from_the_mean_line_of_all_its_sites_eV": {"r²SCAN": 1.58, "HSE06": 1.63, "PBEsol": 1.46}, "agreement_between_methods": "The three methods agree on the sign. They span 0.16 eV, or 11% of their mean size.", "parts_in_r²SCAN_eV": {"initial_state": 0.78, "screening": 0.67}, "alignment_and_images_included_in_r²SCAN_eV": -0.04, "reference_sites_in_r²SCAN": [{"share": 0.33, "neighbours": "6 La at 2.73 Å", "Bader_charge_e": -1.44, "shift_from_the_mean_eV": -0.26}, {"is_this_atom's": true, "share": 0.67, "neighbours": "4 La at 2.37 to 2.45 Å", "Bader_charge_e": -1.36, "shift_from_the_mean_eV": 0.13}]}, {"line": "O 1s", "atom": "O9", "which": "of the O at and around the defect, the one with the largest negative initial-state shift, which is on or near a site of its own, 3.6 Å from the nearest part of the defect", "neighbours_in_r²SCAN": "5 La at 2.38 to 2.86 Å", "Bader_charge_in_r²SCAN_e": -1.4, "against": "the line of O on the same kind of site in the perfect crystal", "shift_eV": {"r²SCAN": -0.19, "HSE06": -0.21, "PBEsol": -0.18}, "shift_from_the_mean_line_of_all_its_sites_eV": {"r²SCAN": -0.45, "HSE06": -0.47, "PBEsol": -0.43}, "agreement_between_methods": "The three methods agree on the sign. They span 0.03 eV, or 16% of their mean size.", "parts_in_r²SCAN_eV": {"initial_state": -0.29, "screening": 0.1}, "alignment_and_images_included_in_r²SCAN_eV": -0.04, "reference_sites_in_r²SCAN": [{"is_this_atom's": true, "share": 0.33, "neighbours": "6 La at 2.73 Å", "Bader_charge_e": -1.44, "shift_from_the_mean_eV": -0.26}, {"share": 0.67, "neighbours": "4 La at 2.37 to 2.45 Å", "Bader_charge_e": -1.36, "shift_from_the_mean_eV": 0.13}]}], "structure_in_r²SCAN": {"shape": "One Si lies 0.91 Å from a 7-fold site of La, with 4 O at 1.65 to 1.68 Å.", "largest_force_eV_per_Å": 0.03, "triplet_above_the_closed_shell_at_this_structure_and_k_point_eV": 4.28, "nearest_and_most_shifted_atoms": {"columns": "atom, x, y and z (Å from the defect's middle), Bader charge (e), and initial-state shift (eV; La 3d and O 1s) from its own site in the perfect crystal, or for one of the defect's own atoms from its reference", "rows": ["Si1 0.000 0.000 0.000 +3.15 –", "O2 -0.001 -1.615 0.333 -1.56 +0.59", "O3 -1.400 0.811 0.323 -1.56 +0.59", "O4 1.401 0.810 0.326 -1.56 +0.59", "O5 0.001 -0.002 -1.682 -1.53 +0.78", "La6 -2.011 1.150 -2.361 +2.09 +0.15", "La7 2.014 1.150 -2.360 +2.09 +0.14", "La8 0.000 -2.311 -2.386 +2.10 +0.19", "O9 0.001 2.661 2.490 -1.40 -0.29", "O10 -2.301 -1.316 2.512 -1.40 -0.28", "O11 2.300 -1.318 2.514 -1.40 -0.28", "La12 -1.876 3.355 0.935 +2.12 +0.25", "La13 1.966 -3.305 0.937 +2.12 +0.24", "La14 1.877 3.357 0.937 +2.12 +0.25", "La15 -1.966 -3.306 0.935 +2.12 +0.25", "La16 -3.851 -0.057 0.947 +2.11 +0.21"]}, "primitive_cell_Å": ["3.9352 0.0000 0.0000", "-1.9676 3.4080 0.0000", "0.0000 0.0000 6.1270"], "supercell_matrix": [[2, 4, 0], [2, -2, 0], [-1, -2, -2]], "nearest_image_Å": 13.6}, "run_times": ["r²SCAN relaxation in VASP, with core levels and a triplet's single point (120 atoms): 2,745 s on 16 vCPUs (Intel Xeon).", "r²SCAN relaxation of the perfect cell in VASP, with core levels (120 atoms): 1,021 s on 16 vCPUs (AMD EPYC).", "r²SCAN single point in VASP, and its Bader charges in critic2, 2 runs (120 atoms): 353 to 481 s each on 16 vCPUs (AMD EPYC).", "r²SCAN single points without a core hole and with each, in VASP, from a semilocal warm-up (120 atoms): 1,689 s on 32 vCPUs (AMD EPYC).", "r²SCAN single points without a core hole and with each, in VASP, from a semilocal warm-up (120 atoms): 2,306 s on 16 vCPUs (AMD EPYC).", "HSE06 single point without a core hole, in VASP, from a semilocal warm-up, 2 runs (120 atoms): 1,589 to 1,659 s each on 16 vCPUs (AMD EPYC, Intel Xeon).", "HSE06 single point with a core hole, in VASP, from a semilocal warm-up, 5 runs (120 atoms): 1,027 to 1,683 s each on 16 vCPUs (AMD EPYC, Intel Xeon).", "PBEsol single points without a core hole and with each, in VASP, from a semilocal warm-up (120 atoms): 797 s on 32 vCPUs (AMD EPYC).", "PBEsol single point without a core hole, in VASP, from a semilocal warm-up (120 atoms): 292 s on 16 vCPUs (AMD EPYC).", "PBEsol single points without a core hole and with each, in VASP, from a semilocal warm-up (120 atoms): 1,007 s on 16 vCPUs (AMD EPYC)."]}